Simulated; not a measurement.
{"formula": "YRh2PtB", "space_group": "P4/mmm", "property": "shifts of the vibrations at Γ with pressure", "method": {"name": "harmonic modes at Γ, from force constants by perturbation theory in r²SCAN, in cells with 2% less and more volume, with the shape and atoms relaxed", "program": "The DFT code, with our own scripts for the modes and their slopes", "known_error": "In our only test on a metal, Sb, the slope was nearly twice the measured one, while in 14 insulators without moments, half of 62 measured slopes, all under 10 cm⁻¹ per GPa, were met within 0.4."}, "notes": ["A Grüneisen parameter is −d ln ν/d ln V, and a slope is that times the frequency over the bulk modulus, both at zero pressure and 0 K.", "In our tests, two codes' Grüneisen parameters differed by up to 0.15 for lines above 170 cm⁻¹, and mostly by up to 0.4 for those from 90 to 150, and none under 90 was compared. For a line near 90 cm⁻¹ that pressure softens fast, they were −5.9 and −4.4.", "In our tests on 20 non-magnetic metals in r²SCAN, 1.5 times the k-points along each axis changed the highest line's Grüneisen parameter by 3% or less in 18, and by 10 and 14% in the other two.", "The k-points can move a metal's low modes far: in our tests a denser mesh raised one by half in one metal, and made a large imaginary one real in another.", "The values leave out spin–orbit coupling."], "caution": "Some of these results are doubtful; see the notes after them.", "structure": {"cell": {"a": 4.217, "c": 4.192}, "sites": [["Y", "1a", 0, 0, 0], ["Rh", "2e", 0, 0.5, 0.5], ["Pt", "1c", 0.5, 0.5, 0], ["B", "1d", 0.5, 0.5, 0.5]], "relaxed_in": "r²SCAN", "starting_structure": "a calculated one from the Open Quantum Materials Database"}, "values": {"highest_mode_slope_cm-1_per_GPa": 5.9, "highest_mode_gruneisen_parameter": 2.05, "least_gruneisen_parameter_of_modes_from_50_cm-1": 1.7, "modes": [{"frequency_cm-1": 76, "symmetry": "Eu", "allowed_in": "infrared", "gruneisen_parameter": 2.2, "slope_cm-1_per_GPa": 0.9, "kinetic_energy_and_motion": "Rh 56%, Pt 29%"}, {"frequency_cm-1": 87, "symmetry": "A2u", "allowed_in": "infrared", "gruneisen_parameter": 1.8, "slope_cm-1_per_GPa": 0.8, "kinetic_energy_and_motion": "Pt 54%, Rh 21%, Y 21%"}, {"frequency_cm-1": 130, "symmetry": "Eu", "allowed_in": "infrared", "gruneisen_parameter": 1.7, "slope_cm-1_per_GPa": 1.1, "kinetic_energy_and_motion": "Rh 66%, Pt 26%"}, {"frequency_cm-1": 141, "symmetry": "B2u", "allowed_in": "neither Raman nor infrared", "gruneisen_parameter": 1.7, "slope_cm-1_per_GPa": 1.2, "kinetic_energy_and_motion": "Rh 100%"}, {"frequency_cm-1": 162, "symmetry": "A2u", "allowed_in": "infrared", "gruneisen_parameter": 2.4, "slope_cm-1_per_GPa": 2.0, "kinetic_energy_and_motion": "Y 62%, Rh 37%"}, {"frequency_cm-1": 171, "symmetry": "Eu", "allowed_in": "infrared", "gruneisen_parameter": 2.29, "slope_cm-1_per_GPa": 2.0, "kinetic_energy_and_motion": "Y 74%, Rh 20%"}, {"frequency_cm-1": 436, "symmetry": "Eu", "allowed_in": "infrared", "gruneisen_parameter": 2.91, "slope_cm-1_per_GPa": 6.4, "kinetic_energy_and_motion": "B 83%, Rh 17%; stretches Rh–B"}, {"frequency_cm-1": 570, "symmetry": "A2u", "allowed_in": "infrared", "gruneisen_parameter": 2.05, "slope_cm-1_per_GPa": 5.9, "kinetic_energy_and_motion": "B 93%; stretches Pt–B"}], "bulk_modulus_GPa": 197, "percent_change_of_axes_for_1_percent_of_volume": {"a": 0.35, "c": 0.31}}, "ground_state": {"method": "r²SCAN", "program": "dft", "energy_above_hull_meV_per_atom": 0, "magnetic_order": "none"}, "notes_on_the_results": {"notes": ["If it's really a metal, free electrons largely hide the infrared lines.", "A separate calculation of its harmonic spectrum, by frozen waves, found no imaginary mode at its own wavevectors."]}, "run_times": {"this_property": ["r²SCAN relaxation in a fixed cell, 5 runs (5 atoms, 1,152 k-points, 1 step): 5 s each on 4 vCPUs (AMD EPYC), summing to 25 s.", "r²SCAN DFPT Γ-point phonons with their ground state, 3 runs (5 atoms, 1,152 k-points): 1.9 to 5.8 min each on 16 vCPUs, summing to 9.6 min.", "Together these used 2.6 vCPU-hours."]}}